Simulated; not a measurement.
{"series": "Ions by the loss of I from SnHₙI2, in the gas", "what_changes": "the number of H ligands, n", "about": "These values are gathered from the members' own records, and the series may have further members that aren't given here. A pair of members is compared in the methods that have both. The methods disagree on it if two put it in opposite orders, each by more than any stated margin, and it's otherwise too close to tell if one is within that margin. Signs are counted likewise. A percentage is null where the mean size is within the margin. Agreement between methods doesn't show that they're right.", "quantities": [{"quantity": "the threshold at 0 K of dissociative attachment, with the electron on what is lost, in eV", "methods_and_checks": ["A threshold is the least energy that an electron has to bring for the parts at rest, with no barrier or resonance calculated, and a negative one means that the step gives out energy. Single points in PySCF, in a triple-zeta basis with diffuse functions (quadruple zeta for CCSD(T)), on ωB97X-D3(BJ) structures, with a shared spin–orbit shift and, unless the value is vertical, zero-point energy. A member may never have been made. Each ion has the lowest form that any start reached. Other isomers weren't searched for, and may lie lower. Thresholds of attachment aren't checked against measurements."], "members": [{"member": "e⁻ + SnI2 → SnI + I⁻", "ωB97M-V": -0.41, "PBE0-D3(BJ)": -0.28, "r²SCAN-D4": -0.34, "B2GP-PLYP-D3(BJ)": -0.21, "CCSD(T)": -0.38}, {"member": "e⁻ + SnHI2 → SnHI + I⁻", "ωB97M-V": -1.63, "PBE0-D3(BJ)": -1.47, "r²SCAN-D4": -1.45, "B2GP-PLYP-D3(BJ)": -1.53, "CCSD(T)": -1.65}, {"member": "e⁻ + SnH2I2 → SnH2I + I⁻", "ωB97M-V": -0.36, "PBE0-D3(BJ)": -0.31, "r²SCAN-D4": -0.42, "B2GP-PLYP-D3(BJ)": -0.23, "CCSD(T)": -0.32}], "agreement": {"margin": 0.05, "all methods": {"on_each_member's_sign": {"agree": 3, "disagree": 0}, "on_each_pair's_order": {"agree": 2, "disagree": 1}}, "PBE0-D3(BJ) against ωB97M-V": {"on_each_member's_sign": {"agree": 3, "disagree": 0}, "on_each_pair's_order": {"agree": 2, "disagree": 0, "too_close_to_tell": 1}, "mean_difference": 0.113, "mean_absolute_difference_as_percent_of_the_mean_size": 14.2, "mean_absolute_difference_in_changes_between_members_as_percent_of_their_mean_size": 8.7}, "r²SCAN-D4 against ωB97M-V": {"on_each_member's_sign": {"agree": 3, "disagree": 0}, "on_each_pair's_order": {"agree": 2, "disagree": 0, "too_close_to_tell": 1}, "mean_difference": 0.0633, "mean_absolute_difference_as_percent_of_the_mean_size": 12.9, "mean_absolute_difference_in_changes_between_members_as_percent_of_their_mean_size": 18.9}, "B2GP-PLYP-D3(BJ) against ωB97M-V": {"on_each_member's_sign": {"agree": 3, "disagree": 0}, "on_each_pair's_order": {"agree": 2, "disagree": 0, "too_close_to_tell": 1}, "mean_difference": 0.143, "mean_absolute_difference_as_percent_of_the_mean_size": 17.9, "mean_absolute_difference_in_changes_between_members_as_percent_of_their_mean_size": 7.9}, "CCSD(T) against ωB97M-V": {"on_each_member's_sign": {"agree": 3, "disagree": 0}, "on_each_pair's_order": {"agree": 2, "disagree": 0, "too_close_to_tell": 1}, "mean_difference": 0.0167, "mean_absolute_difference_as_percent_of_the_mean_size": 3.7, "mean_absolute_difference_in_changes_between_members_as_percent_of_their_mean_size": 4.7}}}, {"quantity": "the threshold at 0 K of dissociative ionisation, in eV", "methods_and_checks": ["A threshold is the least energy that an electron has to bring for the parts at rest, with no barrier or resonance calculated, and a negative one means that the step gives out energy. Single points in PySCF, in a triple-zeta basis with diffuse functions (quadruple zeta for CCSD(T)), on ωB97X-D3(BJ) structures, with a shared spin–orbit shift and, unless the value is vertical, zero-point energy. A member may never have been made. Each ion has the lowest form that any start reached. Other isomers weren't searched for, and may lie lower. The check that follows covers only the members that are marked as within it. On 16 measured thresholds of dissociative ionisation (of halomethanes, three hydrides and three carbonyls), ωB97M-V is off by a mean of 0.25 eV (2.1%), which passes the limit of 3% that was set beforehand, as do its trends."], "members": [{"member": "e⁻ + SnI2 → SnI⁺ + I + 2 e⁻", "ωB97M-V": 9.54, "PBE0-D3(BJ)": 9.71, "r²SCAN-D4": 9.73, "B2GP-PLYP-D3(BJ)": 9.64, "CCSD(T)": 9.54}, {"member": "e⁻ + SnHI2 → SnHI⁺ + I + 2 e⁻", "ωB97M-V": 9.99, "PBE0-D3(BJ)": 10.1, "r²SCAN-D4": 10.1, "B2GP-PLYP-D3(BJ)": 10.04, "CCSD(T)": 10.0}, {"member": "e⁻ + SnH2I2 → SnH2I⁺ + I + 2 e⁻", "ωB97M-V": 10.12, "PBE0-D3(BJ)": 10.21, "r²SCAN-D4": 10.22, "B2GP-PLYP-D3(BJ)": 10.18, "CCSD(T)": 10.15}], "agreement": {"margin": 0.05, "all methods": {"on_each_member's_sign": {"agree": 3, "disagree": 0}, "on_each_pair's_order": {"agree": 3, "disagree": 0}}, "PBE0-D3(BJ) against ωB97M-V": {"on_each_member's_sign": {"agree": 3, "disagree": 0}, "on_each_pair's_order": {"agree": 3, "disagree": 0}, "mean_difference": 0.123, "mean_absolute_difference_as_percent_of_the_mean_size": 1.2, "mean_absolute_difference_in_changes_between_members_as_percent_of_their_mean_size": 13.8}, "r²SCAN-D4 against ωB97M-V": {"on_each_member's_sign": {"agree": 3, "disagree": 0}, "on_each_pair's_order": {"agree": 3, "disagree": 0}, "mean_difference": 0.133, "mean_absolute_difference_as_percent_of_the_mean_size": 1.3, "mean_absolute_difference_in_changes_between_members_as_percent_of_their_mean_size": 15.5}, "B2GP-PLYP-D3(BJ) against ωB97M-V": {"on_each_member's_sign": {"agree": 3, "disagree": 0}, "on_each_pair's_order": {"agree": 3, "disagree": 0}, "mean_difference": 0.07, "mean_absolute_difference_as_percent_of_the_mean_size": 0.7, "mean_absolute_difference_in_changes_between_members_as_percent_of_their_mean_size": 8.6}, "CCSD(T) against ωB97M-V": {"on_each_member's_sign": {"agree": 3, "disagree": 0}, "on_each_pair's_order": {"agree": 3, "disagree": 0}, "mean_difference": 0.0133, "mean_absolute_difference_as_percent_of_the_mean_size": 0.1, "mean_absolute_difference_in_changes_between_members_as_percent_of_their_mean_size": 5.2}}}, {"quantity": "the threshold at 0 K of dissociative attachment, with the electron on what remains, in eV", "methods_and_checks": ["A threshold is the least energy that an electron has to bring for the parts at rest, with no barrier or resonance calculated, and a negative one means that the step gives out energy. Single points in PySCF, in a triple-zeta basis with diffuse functions (quadruple zeta for CCSD(T)), on ωB97X-D3(BJ) structures, with a shared spin–orbit shift and, unless the value is vertical, zero-point energy. A member may never have been made. Each ion has the lowest form that any start reached. Other isomers weren't searched for, and may lie lower. Thresholds of attachment aren't checked against measurements."], "members": [{"member": "e⁻ + SnI2 → SnI⁻ + I", "ωB97M-V": 1.04, "PBE0-D3(BJ)": 1.16, "r²SCAN-D4": 1.08, "B2GP-PLYP-D3(BJ)": 1.26, "CCSD(T)": 1.03}, {"member": "e⁻ + SnHI2 → SnHI⁻ + I", "ωB97M-V": -0.31, "PBE0-D3(BJ)": -0.12, "r²SCAN-D4": -0.14, "B2GP-PLYP-D3(BJ)": -0.15, "CCSD(T)": -0.31}, {"member": "e⁻ + SnH2I2 → SnH2I⁻ + I", "ωB97M-V": -0.11, "PBE0-D3(BJ)": 0.04, "r²SCAN-D4": -0.03, "B2GP-PLYP-D3(BJ)": 0.03, "CCSD(T)": -0.09}], "agreement": {"margin": 0.05, "all methods": {"on_each_member's_sign": {"agree": 2, "disagree": 0, "too_close_to_tell": 1}, "on_each_pair's_order": {"agree": 3, "disagree": 0}}, "PBE0-D3(BJ) against ωB97M-V": {"on_each_member's_sign": {"agree": 2, "disagree": 0, "too_close_to_tell": 1}, "on_each_pair's_order": {"agree": 3, "disagree": 0}, "mean_difference": 0.153, "mean_absolute_difference_as_percent_of_the_mean_size": 31.5, "mean_absolute_difference_in_changes_between_members_as_percent_of_their_mean_size": 5.2}, "r²SCAN-D4 against ωB97M-V": {"on_each_member's_sign": {"agree": 2, "disagree": 0, "too_close_to_tell": 1}, "on_each_pair's_order": {"agree": 3, "disagree": 0}, "mean_difference": 0.0967, "mean_absolute_difference_as_percent_of_the_mean_size": 19.9, "mean_absolute_difference_in_changes_between_members_as_percent_of_their_mean_size": 9.6}, "B2GP-PLYP-D3(BJ) against ωB97M-V": {"on_each_member's_sign": {"agree": 2, "disagree": 0, "too_close_to_tell": 1}, "on_each_pair's_order": {"agree": 3, "disagree": 0}, "mean_difference": 0.173, "mean_absolute_difference_as_percent_of_the_mean_size": 35.6, "mean_absolute_difference_in_changes_between_members_as_percent_of_their_mean_size": 5.9}, "CCSD(T) against ωB97M-V": {"on_each_member's_sign": {"agree": 3, "disagree": 0}, "on_each_pair's_order": {"agree": 3, "disagree": 0}, "mean_difference": 0.00333, "mean_absolute_difference_as_percent_of_the_mean_size": 2.1, "mean_absolute_difference_in_changes_between_members_as_percent_of_their_mean_size": 2.2}}}]}